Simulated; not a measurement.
{"property": "adsorption energy", "adsorbate": "Ta(NMe2)5", "adsorbate_name": "pentakis(dimethylamido)tantalum", "adsorbate_formula": "C10H30N5Ta", "surface": "bare TiN(100)", "series": ["Adsorption of compounds of Ta on bare TiN(100), changing the ligands", "Adsorption of Ta(NMe2)5 on the metals, nitrides and oxides that meet in selective deposition, changing the surface"], "definition": "The energy of the slab with one adsorbate, less those of the relaxed clean slab and the free adsorbate, so that a negative one means binding. It has no zero-point, thermal or spin–orbit term.", "method": "Plane-wave PAW DFT, with a dipole correction and Gaussian smearing of 0.2 eV, extrapolated to none. r²SCAN+rVV10 relaxed the slabs at a cutoff of 570 eV with a shifted 2×2 mesh, and their energies are single points with a Γ-centred 3×3 mesh. rev-vdW-DF2 and vdW-DF2 each relaxed the lowest structure and its references again, with no search of its own (so a looser form may be lower in it) and with the slab scaled to its own lattice, at 510 eV (570 for vdW-DF2). The free adsorbate is in a box, at Γ with 0.01 eV of smearing, relaxed from a conformer that the learned potential OrbMol chose. The DFT code's cutoffs are the middle of a smooth edge, and its single points have its search for lower electronic states. The slab's runs have no spin.", "slab": "The slab was cut from the bulk crystal, with 4 atomic layers. The lowest 2 are held at the bulk's places. Its cell has 52 Ti and 52 N, and one adsorbate on one side, which is 0.86 per nm².", "search": "The learned potential PET-MAD with D3 and another learned potential proposed poses from 240 starts and 48 further moves. DFT took a few steps in 10 trials, and went on to relax 3. The search was for the whole molecule, and didn't look for its reactions, whose products may lie much lower. Starts were put in contact, so a barrier may lie between the gas and a structure here.", "known_errors": "Against 5 measured energies of small molecules on RuO₂, IrO₂ and TiN, r²SCAN+rVV10 failed our check. It missed them by 0.47 eV on average (41% of their mean), mostly binding too strongly. The other methods' errors in the energies were 31% in rev-vdW-DF2, 17% in vdW-DF2 and 36% in RPBE. None of those adsorbates had Ta. Against the RPA on its own structures, on Cu, Ru, Mo and TiN, r²SCAN+rVV10 bound molecules more strongly by 0.42 eV on average (44%, in 38 cases), and atoms and radicals by 0.45 eV (12%, in 17). rev-vdW-DF2 did so by 21% and 13%. In 70 random cases, two searches that were at least as thorough as this one differed by over 0.05 eV in five (by up to 1.2 eV, or about 50%), and in a sixth only one of them found a minimum with the molecule whole. So a lower structure is missed in a few per cent or more. In 25 cases, 1.3 to 2 times the area moved the energy by 0.02 eV on average (1%), and 0.19 at most. On ten metallic faces two more held layers moved CO's and O's energies by 0.06 eV on average (2%), and by 0.13 at most. ", "adsorption_energy_eV": {"r²SCAN+rVV10": -1.99, "rev-vdW-DF2": -1.46, "vdW-DF2": -0.69}, "agreement": "The 3 functionals agree on the sign. They span 1.30 eV, or 65% of r²SCAN+rVV10's value.", "log10_of_the_desorption_rate_per_s": {"about": "Only an estimate, which takes the binding energy for the barrier. Its prefactor of 1e16 per second is assumed, and could be off by two or three powers of ten. Each 0.1 eV of error in the energy is about another, and r²SCAN+rVV10 mostly binds too strongly, so the true rate is probably higher, and may lie outside the range. A reaction may come first.", "150 °C": {"r²SCAN+rVV10": -8, "range_over_the_functionals": [-8, 8]}, "300 °C": {"r²SCAN+rVV10": -1, "range_over_the_functionals": [-1, 10]}}, "in_r²SCAN+rVV10": {"geometry": {"about": "A bond here is a distance within 0.4 Å of the sum of two covalent radii, or 0.3 Å with H.", "binding": "Its Ta is bonded to 1 N of the surface; 3 of its N are each bonded to 1 Ti of the surface; 1 of its H is bonded to 1 Ti of the surface.", "bonds_to_the_surface": {"adsorbate Ta (which had bonds to 5 N) to surface N (which had bonds to 5 Ti)": {"ang": [2.22], "bond_index_ICOBI": [0.57]}, "adsorbate N (which had bonds to 2 C and 1 Ta) to surface Ti (which had 5 N among its neighbours)": {"ang": [2.19, 2.22, 2.28], "bond_index_ICOBI": [0.44, 0.42, 0.38]}, "adsorbate H (which had bonds to 1 C) to surface Ti (which had 5 N among its neighbours)": {"ang": [2.15], "bond_index_ICOBI": [0.04]}}, "height_of_its_lowest_N_over_the_outermost_N_and_Ti_ang": 2.24, "its_most_changed_bonds_free_and_adsorbed_ang": {"Ta–N": [[2.027, 2.372], [2.042, 2.342], [2.026, 2.274], [1.985, 2.056]], "C–N": [[1.444, 1.475], [1.444, 1.468], [1.445, 1.467], [1.448, 1.468]], "C–H": [[1.102, 1.082], [1.091, 1.074], [1.091, 1.078], [1.091, 1.079]]}, "largest_move_in_the_slab_but_for_H_ang": {"N": 0.23}, "shortest_distance_to_its_periodic_images_ang": 2.34}, "parts_of_the_energy_eV": {"straining_the_slab": 0.98, "straining_the_adsorbate": 4.74, "between_its_periodic_images_without_the_slab": -0.09, "joining_the_two_in_those_shapes": -7.62}, "rVV10's_term_within_the_whole_eV": -1.52, "bader_charges_e": {"net_on_the_adsorbate's_atoms": -0.59, "at_its_closest_bonds_before_and_after": {"adsorbate Ta (which had bonds to 5 N)": [2.64, 2.43], "surface N (which had bonds to 5 Ti)": [-1.78, -1.94], "adsorbate N (which had bonds to 2 C and 1 Ta)": [-1.21, -1.21], "adsorbate H (which had bonds to 1 C)": [0.0, -0.06]}}, "dipole_of_the_free_adsorbate_debye": 0.68, "work_function_clean_and_covered_eV": [2.78, 2.57], "d_band_centre_of_the_clean_site_from_the_fermi_level_eV": {"Ti": 0.83}, "other_relaxed_structures": [{"binding": "Its H is near enough to the surface's Ti for a long or partial bond.", "closest_bonds": ["adsorbate H (which had bonds to 1 C) to surface Ti (which had 5 N among its neighbours), 2.33 Å"], "energy_from_the_same_zero_eV": -1.37}], "structure": {"about": "In Å, from the slab's nearest atom, with z along the outward normal.", "cell_ang": [[10.77, 0.0, 0.0], [0.0, 10.77, 0.0], [0.0, 0.0, 30.0]], "adsorbate": ["Ta 0.46 -2.36 2.55", "C -2.56 -3.74 2.91", "N -1.80 -2.58 2.43", "C -2.64 -1.45 2.86", "H -3.57 -3.73 2.49", "H -2.09 -4.67 2.65", "H -2.67 -3.71 4.00", "H -2.78 -1.46 3.94", "H -3.65 -1.55 2.42", "H -2.23 -0.49 2.56", "C 1.96 -5.04 2.91", "N 0.69 -4.67 2.28", "C -0.14 -5.85 2.55", "H 1.81 -5.34 3.96", "H 2.66 -4.22 2.91", "H 2.41 -5.90 2.39", "H -1.09 -5.83 2.02", "H -0.37 -5.99 3.61", "H 0.42 -6.76 2.24", "C 0.00 0.77 2.80", "N 0.02 -0.54 3.39", "C -0.50 -0.36 4.75", "H 0.61 0.82 1.89", "H 0.46 1.52 3.47", "H -1.01 1.13 2.57", "H 0.23 0.18 5.37", "H -0.73 -1.31 5.22", "H -1.41 0.25 4.73", "C 0.01 -3.90 5.22", "N 0.79 -2.92 4.50", "C 1.72 -2.31 5.42", "H -0.72 -4.38 4.58", "H -0.54 -3.43 6.05", "H 0.64 -4.68 5.68", "H 2.48 -3.04 5.75", "H 2.22 -1.46 4.98", "H 1.21 -1.97 6.34", "C 3.04 -0.32 2.85", "N 2.72 -1.67 2.38", "C 3.90 -2.45 2.81", "H 2.27 0.40 2.60", "H 3.21 -0.28 3.94", "H 3.99 0.03 2.40", "H 4.81 -1.87 2.61", "H 3.88 -2.68 3.88", "H 4.00 -3.39 2.27"], "nearest_atoms_of_the_slab": ["Ti 0.00 0.00 0.00", "Ti 0.84 -4.26 0.13", "N 0.43 -2.13 0.34", "Ti 2.52 -1.71 0.17", "Ti -1.66 -2.55 0.15", "Ti -0.83 -6.70 -0.07", "N -1.25 -4.62 0.05", "N 2.09 0.38 0.07", "N -0.40 2.04 0.05", "N 1.27 -6.30 0.01", "N 2.93 -3.81 0.09", "N -2.07 -0.45 0.08", "Ti 4.99 -3.37 -0.05", "N -3.74 -2.95 0.07", "Ti 4.16 0.78 -0.05", "Ti -4.12 -0.88 -0.05", "N 4.59 -1.29 0.06", "Ti 3.35 -5.87 -0.06", "Ti 1.69 2.44 -0.09", "Ti -3.32 -5.03 -0.06", "N -2.89 -7.10 0.11", "Ti -2.49 1.61 -0.06", "N 5.40 -5.44 0.11", "N 3.74 -7.93 0.11", "N 6.23 1.19 0.11"]}}, "as_the_other_functionals_relaxed_it": {"rev-vdW-DF2": {"lattice_longer_by_percent": 0.1, "bond_from_its_Ta_to_N_ang": 2.23}, "vdW-DF2": {"lattice_longer_by_percent": 2.5, "binding": "Its Ta is bonded to 1 N of the surface; 3 of its N are each bonded to 1 Ti of the surface.", "bond_from_its_Ta_to_N_ang": 2.28}}, "orbital_levels_from_the_vacuum_eV": {"about": "An empty level within 1.2 eV of the vacuum is left out.", "r²SCAN+rVV10": {"free_adsorbate": {"highest_filled": -4.47}}}, "runs_below": "They are those on the slab with its adsorbate, and any that ran out of memory. The references' had like inputs, and are left out with their warnings. The first steps were stopped after six on purpose, which the DFT code can call a failure.", "run_times": ["run in the DFT code that needed more memory: 96 s on 8 vCPUs (AMD EPYC).", "relaxations with a learned potential, and not DFT (150 atoms): 66 s on one shared H100.", "search for poses with the learned potential PET-MAD-S 1.6.0 and D3 (150 atoms): 2,870 s on 16 vCPUs (AMD EPYC).", "r²SCAN+rVV10 first steps from several poses in the DFT code, 3 runs (150 atoms): 1,100 to 3,952 s each on 8 vCPUs (AMD EPYC, Intel Xeon).", "r²SCAN+rVV10 relaxation, 3 runs (150 atoms): 165 to 718 s each on 8 vCPUs (AMD EPYC).", "r²SCAN+rVV10 single point, 2 runs (150 atoms): 387 to 765 s each on 16 vCPUs (AMD EPYC).", "rev-vdW-DF2 relaxation (150 atoms): 874 s on 8 vCPUs (AMD EPYC).", "rev-vdW-DF2 single point (150 atoms): 202 s on 16 vCPUs (AMD EPYC).", "vdW-DF2 relaxation (150 atoms): 1,285 s on 8 vCPUs (AMD EPYC).", "vdW-DF2 single point (150 atoms): 160 s on 16 vCPUs (AMD EPYC)."]}